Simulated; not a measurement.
{"formula": "Ag2AuV3S6", "space_group": "P-62m", "property": "relaxed structure and formation energy", "method": {"name": "r²SCAN", "program": "dft", "known_error": "On magnetic metals in our tests, it missed measured formation enthalpies by 0.08 eV per atom and volumes by 2% on average. Its competing phases and elements may have used any of our builds. Put on one zero, their energies agreed within 0.13 meV per atom in nine of ten, but about one magnetic run in fifty ended in another state."}, "notes": ["A learned potential took the relaxation's first steps, and DFT finished it. No distortion of lower symmetry was looked for, except any that an order of spins or orbitals brings, so the crystal may be unstable against one.", "The values with spin–orbit coupling rest on a further run, with no atom moved and the spins started along c. All the others leave it out.", "The hull is built from a list of measured and predicted phases of these elements, in the same method. Most of those were relaxed by a learned potential and then loosely by DFT, which in a few left the potential's cell as it was.", "In our tests the cohesive energies of 22 transition metals missed by 0.4 eV per atom on average, and a compound carries its elements' errors in proportion.", "A label such as S1 counts that element's sites, in the structure's order.", "The formation energy is relative to fcc Ag, fcc Au, bcc V and orthorhombic S₈.", "Our list of phases has no other structure of this formula, so none was compared."], "caution": "Some of these results are doubtful; see the notes after them.", "values": {"formation_energy_eV_per_atom": -0.825, "energy_above_hull_meV_per_atom": 1, "cohesive_energy_eV_per_atom": 4.23, "band_gap_eV": 0.0, "states_at_fermi_level_per_eV_per_atom": 0.06, "unenhanced_sommerfeld_coefficient_mJ_per_K2_per_mol_of_atoms": 0.15, "density_g_per_cm3": 6.06, "volume_Å3_per_atom": 17.3, "magnetic_order": "antiferromagnetic", "kind_of_order_is_decided_in_this_method": true, "net_moment_μB_per_formula_unit": 0.0, "formation_energy_with_spin_orbit_eV_per_atom": -0.822, "band_gap_with_spin_orbit_eV": 0.0, "states_at_fermi_level_with_spin_orbit_per_eV_per_atom": 0.06, "dimensions_of_bonding": 3, "is_polar": false, "nearest_neighbours_Å": {"V–S": 2.35, "Au–S": 2.36, "Ag–S": 2.38}, "neighbours": {"Ag": "2 S at 2.38 Å (180° apart)", "Au": "2 S at 2.36 Å (180° apart)", "V": "6 S (4 at 2.35 and 2 at 2.36 Å) and 6 V (2 at 3.23 and 4 at 3.24 Å) [VS₆ trigonal prism]", "S1": "1 Au at 2.36 Å and 3 V at 2.36 Å", "S2": "3 V at 2.35 Å and 1 Ag at 2.38 Å"}, "shortest_distances_of_other_pairs_Å": {"Ag–Ag": 3.24, "Ag–Au": 3.24}, "lowest_mixture_of_other_formulas": [{"formula": "V5S8", "space_group": "C2/m", "share_of_atoms": 0.65, "formation_energy_eV_per_atom": -1.2}, {"formula": "AgAuS", "space_group": "Cmce", "share_of_atoms": 0.175, "formation_energy_eV_per_atom": -0.148, "structure_is_from": "our own calculations"}, {"formula": "Ag2S", "space_group": "Cmcm", "share_of_atoms": 0.125, "formation_energy_eV_per_atom": -0.125, "structure_is_from": "the Materials Project"}, {"formula": "AgAu", "space_group": "P4/mmm", "share_of_atoms": 0.05, "formation_energy_eV_per_atom": -0.079, "structure_is_by_analogy": true}], "energy_above_that_mixture_meV_per_atom": 1}, "structure": {"cell": {"a": 5.611, "c": 7.613}, "sites": [["Ag", "2c", "1/3", "2/3", 0], ["Au", "1a", 0, 0, 0], ["V", "3g", 0.3328, 0, 0.5], ["S", "2e", 0, 0, 0.3101], ["S", "4h", "1/3", "2/3", 0.3131]], "relaxed_in": "r²SCAN", "before_relaxation": {"source": "a calculated one, made by putting other elements into a structure from the Materials Project or the Crystallography Open Database and relaxing it with the learned potential PET-OMat", "space_group": "P-62m", "cell": {"a": 5.584, "c": 7.671}, "sites": [["Ag", "2c", "1/3", "2/3", 0], ["Au", "1a", 0, 0, 0], ["V", "3g", 0.3313, 0, 0.5], ["S", "2e", 0, 0, 0.3111], ["S", "4h", "1/3", "2/3", 0.3141]]}}, "notes_on_the_results": {"notes": ["The states at the Fermi level are averaged over about 0.1 eV. Its bands overlap so little that this average may be what gives it most of them, so they and the Sommerfeld coefficient are only rough.", "Through its 6 S, V shares edges with 6 V. That count leaves out Ag and Au.", "DFT often gives a metal weak moments that the real one lacks, so this one's may not be real.", "In its magnetic order, a distortion strains the crystal by up to 0.4% and shifts atoms by up to 0.02 Å, which is averaged out in the structure that is given.", "Any gap is under 0.05 eV, as the valence and conduction bands touch or nearly do.", "With spin–orbit coupling it has no gap, as the valence and conduction bands overlap by at least 0.02 eV. Without it there is none, as they overlap by at least 0.02 eV. The two overlaps come from different k-points, so a change in them needn't all be the coupling's.", "Its bands, in r²SCAN, touch or overlap only slightly, and that functional can close a real gap."]}, "run_times": {"relaxation_and_ground_state": ["r²SCAN single point, 9 runs (12 atoms): from 11 s (245 k-points, light settings) to 22 s (567 k-points) on 4 vCPUs (AMD EPYC), summing to 2.3 min.", "r²SCAN single point, 6 runs: from 15 s (24 atoms, 147 k-points, spin-polarised, light settings) to 55 s (24 atoms, 350 k-points, spin-polarised) on 16 vCPUs (AMD EPYC), summing to 3.1 min.", "r²SCAN relaxation, 3 runs (6 steps): from 11 s (12 atoms, 245 k-points) to 46 s (24 atoms, 96 k-points, spin-polarised) on 16 vCPUs (AMD EPYC), summing to 70 s.", "r²SCAN single point (24 atoms, 144 k-points, spin-polarised, light settings): 2.0 min on 16 vCPUs (AMD EPYC).", "r²SCAN single point with band energies, 2 runs (24 atoms, 350 k-points, spin-polarised): 1.9 min (bands at 22 k-points) and 2.1 min (bands at 117 k-points) on 16 vCPUs (AMD EPYC).", "r²SCAN single point with density of states, 2 runs (24 atoms, 54 k-points, 432-point k-mesh for the density of states, spin-polarised): 3.1 to 4.3 min each on 16 vCPUs (AMD EPYC).", "r²SCAN+SOC single point with density of states (24 atoms, 54 k-points, 432-point k-mesh for the density of states): 14 min on 16 vCPUs (AMD EPYC).", "r²SCAN+SOC single point with band energies (24 atoms, 54 k-points, bands at 12 k-points): 65 s on 16 vCPUs (AMD EPYC).", "Together these used 8.9 vCPU-hours."]}}